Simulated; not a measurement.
{"formula": "ZnMnTeSe", "space_group": "R3m", "property": "dielectric response", "method": {"name": "r²SCAN+rVV10 finite displacements for the vibrations and the Born charges, by forces and Berry phases, and HSE06 perturbation theory for the electronic permittivity, at 0 K, in its magnetic order and averaged over that order's domains", "program": "dft", "known_error": "In our tests of this method on magnetic insulators in which HSE06 gave a value, most of them with a U, the electronic permittivity was typically 5% from the measured one (12 crystals, whose mean errors reached 10%), and the static one typically 7% (15, many measured at room temperature, whose mean errors reached 21%)."}, "notes": ["Perturbation theory here doesn't take r²SCAN with spin, so the electronic permittivity is HSE06's, on the same structure.", "The indices and the reflectance, at normal incidence, hold well below the gap and above the vibrations, and the polarisability is by Clausius and Mossotti's relation. A single permittivity is a mean over directions, and the single index and the reflectance follow from the mean electronic permittivity. The principal indices are listed lowest first, and the birefringence is their spread.", "Tensors have x along a and y in the plane of a and b, and a Born tensor is that of the atom at its site's listed position, with a row for each direction of the field.", "The listed frequencies are harmonic, at Γ and transverse, with each degenerate set given once. Stability away from Γ wasn't calculated.", "The static permittivity is for a cell that keeps its shape, so it leaves out any part from a piezoelectric strain.", "The values leave out spin–orbit coupling.", "The remaining notes are on the crystal's structure and ground state.", "Without a U, the gap in r²SCAN+rVV10 of a compound with moments on an open d shell can be several times too narrow.", "With spin–orbit coupling a gap in r²SCAN+rVV10 is usually too narrow, so it needn't be nearer the real one than the gap without.", "r²SCAN+rVV10 can choose the wrong magnetic order, or give one to a crystal that really has none."], "caution": "The crystal's structure or ground state is in some doubt; see the notes after the results.", "values": {"static_permittivity": 8.76, "electronic_permittivity": 6.26, "ionic_permittivity": 2.51, "refractive_index": 2.5, "principal_refractive_indices": [2.474, 2.514, 2.514], "birefringence": 0.04, "reflectance_below_the_gap": 0.184, "electronic_polarisability_Å3_per_formula_unit": 16.1, "static_permittivity_tensor": [[8.78, 0, 0], [0, 8.78, 0], [0, 0, 8.72]], "electronic_permittivity_tensor": [[6.32, 0, 0], [0, 6.32, 0], [0, 0, 6.12]], "born_charges_e": [{"site": "Zn", "mean": 1.98, "tensor": [[1.99, 0, 0], [0, 1.99, 0], [0, 0, 1.97]]}, {"site": "Mn", "mean": 1.92, "tensor": [[1.93, 0, 0], [0, 1.93, 0], [0, 0, 1.92]]}, {"site": "Te", "mean": -1.85, "tensor": [[-1.87, 0, 0], [0, -1.87, 0], [0, 0, -1.82]]}, {"site": "Se", "mean": -2.05, "tensor": [[-2.05, 0, 0], [0, -2.05, 0], [0, 0, -2.07]]}], "infrared_active_frequencies_cm-1": [44, 142, 184, 186, 203, 214], "permittivity_that_each_adds": [0.03, 0.0, 0.79, 0.56, 0.3, 0.82], "other_optical_frequencies_cm-1": [], "highest_polar_longitudinal_frequency_cm-1": 241}, "structure": {"cell": {"a": 4.222, "c": 20.557}, "sites": [["Zn", "3a", 0, 0, 0], ["Mn", "3a", 0, 0, 0.4881], ["Te", "3a", 0, 0, 0.6211], ["Se", "3a", 0, 0, 0.1193]], "relaxed_in": "r²SCAN+rVV10", "starting_structure": "a calculated one from the Alexandria database"}, "ground_state": {"method": "r²SCAN+rVV10", "program": "dft", "energy_above_hull_meV_per_atom": 37, "magnetic_order": "antiferromagnetic"}, "notes_on_the_results": {"notes": ["Of the 2.51 that the ions add to the mean permittivity, 0.82 comes from the vibration at 214 cm⁻¹ (kinetic energy 57% Mn and 43% Se), 0.79 from that at 184 cm⁻¹ (65% Zn and 35% Te) and 0.56 from that at 186 cm⁻¹ (73% Mn and 24% Te). The polar vibrations' mean frequency, weighted by what each adds and taken over inverse squares, is 196 cm⁻¹. That leaves out those under 184 cm⁻¹, which together add only 0.03.", "The lowest optical vibration's kinetic energy is 33% Se, 26% Mn, 26% Te and 15% Zn, and the highest one's 57% Mn and 43% Se.", "For comparison, the crystal was relaxed again and calculated wholly in PBEsol, with a U of 3.9 eV on Mn, without dispersion forces. Its volume there is 1.5% larger. Its gap on the k-mesh is then 1.53 eV. That gives a mean electronic permittivity of 7.28 and a static one of 9.74, with the lowest vibration at 43 cm⁻¹. That relaxation, and any run in PBEsol with phonons or Berry phases, count in this record's times, but not in its values.", "The remaining notes are on the crystal's structure and ground state.", "A non-collinear magnetic order, of which none was calculated, is likely to be lower.", "In its magnetic order, a distortion strains the crystal by up to 0.3%, which is averaged out in the structure that is given."]}, "run_times": {"this_property": ["r²SCAN+rVV10 finite-difference Γ-point phonons with their ground state (8 atoms, 80 k-points, spin-polarised): 2.9 min on 16 vCPUs (Intel Xeon).", "r²SCAN+rVV10 single point with Berry-phase polarisation, 17 runs (8 atoms, 196 k-points, spin-polarised): 8 to 32 s each on 16 vCPUs, summing to 4.7 min.", "HSE06 single point (8 atoms, 24 k-points, spin-polarised): 17 s on 16 vCPUs (AMD EPYC).", "HSE06 DFPT permittivity and Born charges with their ground state (8 atoms, 24 k-points, 432-point k-mesh for the field's response in a reduced basis, 504-point k-mesh for the sum of the electric susceptibility, 12-point k-mesh for the exact exchange in that response, spin-polarised): 51 min on 32 vCPUs (Intel Xeon).", "PBEsol+U single point, 2 runs (8 atoms, spin-polarised): 13 s (48 k-points) and 30 s (200 k-points) on 4 vCPUs (AMD EPYC).", "PBEsol+U relaxation (8 atoms, 48 k-points, spin-polarised, 5 steps): 20 s on 4 vCPUs (AMD EPYC).", "PBEsol+U single point with band energies (8 atoms, 200 k-points, bands at 108 k-points, spin-polarised): 19 s on 16 vCPUs (AMD EPYC).", "PBEsol+U single point with band energies (8 atoms, 200 k-points, bands at 11 k-points, spin-polarised): 28 s on 4 vCPUs (AMD EPYC).", "PBEsol+U DFPT Γ-point phonons, permittivity and Born charges with their ground state (8 atoms, 80 k-points, 360-point k-mesh for the density and further k-points of its own for the field's response, spin-polarised): 1.8 min on 16 vCPUs (AMD EPYC).", "Together these used 30 vCPU-hours."]}}